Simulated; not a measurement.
{"formula": "CaCrO(PO4)", "space_group": "C2/c", "property": "effective masses", "method": {"name": "r²SCAN+U without spin–orbit coupling or phonons, as the bare bands' conductivity masses, averaged over each edge's carriers at 300 K", "program": "The DFT code and BoltzTraP2 26.3.1"}, "notes": ["A carrier's mass is the harmonic mean over directions.", "The distance to the next band is the least at one k-point, among the states within 0.1 eV of the edge.", "The moments are held in their order, which a real crystal may have lost at 300 K. Another order, even of nearly the same energy, can halve or double a heavy mass.", "Values are capped at 50 mₑ. A heavier mass is only rough, and the interpolation's noise can make it far too light.", "These masses can depend strongly on the U, and with the same U two codes differed by a quarter in one of our tests. Real carriers in such a crystal may hop as small polarons, which are left out.", "The remaining notes are on the crystal's structure and ground state.", "In our tests on oxides, the gap in r²SCAN with a U missed measured ones by 0.5 eV on average, and was about as often too wide as too narrow.", "r²SCAN+U can choose the wrong magnetic order, or give one to a crystal that really has none."], "caution": "Some of these results are doubtful; see the notes after them.", "structure": {"cell": {"a": 6.556, "b": 8.622, "c": 6.942, "beta": 113.75}, "sites": [["Ca", "4e", 0, 0.3284, 0.25], ["Cr", "4a", 0, 0, 0], ["P", "4e", 0, 0.6813, 0.25], ["O", "4e", 0, 0.0785, 0.25], ["O", "8f", 0.1035, 0.2164, 0.6292], ["O", "8f", 0.1741, 0.4265, 0.9106]], "relaxed_in": "r²SCAN+U (U = 1 eV on Cr)", "starting_structure": "a calculated one from the Alexandria database"}, "values": {"electron_mass_mₑ": 25, "electron_masses_by_direction_mₑ": {"along b": 17, "at 5° from a": 20, "at 5° from the normal to the ab plane": "over 50"}, "electron_density_of_states_mass_mₑ": 15, "effective_density_of_conduction_states_at_300_K_per_cm3": 1.5e+21, "distance_to_the_next_conduction_band_of_its_spin_eV": 0.0, "hole_mass_mₑ": 3.4, "hole_masses_by_direction_mₑ": {"along c": 1.2, "normal to the bc plane": 26, "along b": "over 50"}, "hole_density_of_states_mass_mₑ": 11, "effective_density_of_valence_states_at_300_K_per_cm3": 8.7e+20, "distance_to_the_next_valence_band_of_its_spin_eV": 0.0}, "ground_state": {"method": "r²SCAN+U", "program": "dft", "energy_above_hull_meV_per_atom": 65, "magnetic_order": "antiferromagnetic"}, "notes_on_the_results": {"notes": ["Electrons: 16.8 mₑ along b, 19.9 at 5° from a and 96 at 5° from the normal to the ab plane, with a harmonic mean of 24.9. Their density-of-states mass, with all bands and valleys, is 15.3 mₑ. At the edge's own wavevector, the next band of its spin lies 0.07 eV higher. Among the states within 0.1 eV of the edge, that vertical distance falls to zero.", "Holes: 1.21 mₑ along c, 26.4 normal to the bc plane and 160 along b, with a harmonic mean of 3.45. Their density-of-states mass, with all bands and valleys, is 10.6 mₑ. Two bands of one spin meet at the edge, to within 5 meV.", "The gap of these bands, 2.29 eV, is well under HSE06's, 3.83, but HSE06 can overstate the gaps of such compounds, so either may be the nearer.", "The magnetic cell is twice as large as the crystal's primitive cell. That folds the bands, so the next band can be the same one, brought from another wavevector."], "on_the_method": {"known_error": "We have no test on magnets or on bands as narrow as its electrons' and holes', whose masses depend strongly on the functional and the U, and whose real carriers often hop as small polarons."}}, "run_times": {"this_property": ["r²SCAN+U single point with band energies, 5 runs (32 atoms, 120 k-points, spin-polarised): from 38 s (bands at 52 k-points) to 1.7 min (bands at 320 k-points) on 16 vCPUs (AMD EPYC), summing to 6.2 min.", "BoltzTraP2, band interpolation and Boltzmann transport (32 atoms, 12 bands, 558 irreducible k-points): 12 s on 4 vCPUs (AMD EPYC).", "Together these used 1.7 vCPU-hours."]}}